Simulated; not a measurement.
{"formula": "BaBr2", "space_group": "Pnma", "property": "relaxed structure and ground state", "method": {"name": "RPBE", "program": "dft", "in_general": "The crystal is relaxed with density functional theory in a plane-wave PAW code, using RPBE, a GGA functional, with spin. DFT starts from a learned potential's guess (PET-MAD or PET-OMat) where that lies near the starting structure, and from the starting structure too where the guess goes far. A few collinear magnetic orders are tried wherever a moment survives, and the relaxation keeps the starting symmetry unless such an order lowers it. All this is at 0 K, for perfectly ordered crystals, without zero-point energy, spin–orbit coupling, a Hubbard U or long-range dispersion forces."}, "structure": {"cell": {"a": 8.532, "b": 5.276, "c": 10.44}, "sites": [["Ba", "4c", 0.2404, 0.25, 0.0944], ["Br", "4c", 0.0016, 0.25, 0.8456], ["Br", "4c", 0.138, 0.25, 0.4128]], "relaxed_in": "RPBE", "starting_structure": "a measured one from the Crystallography Open Database", "before_relaxation": {"space_group": "Pnma", "cell": {"a": 8.276, "b": 4.956, "c": 9.919}, "sites": [["Ba", "4c", 0.2447, 0.25, 0.1149], ["Br", "4c", 0.0284, 0.25, 0.8401], ["Br", "4c", 0.1422, 0.25, 0.4272]]}}, "values": {"volume_Å3_per_atom": 39.16, "density_g_per_cm3": 4.2, "formation_energy_eV_per_atom": -2.203, "band_gap_eV": 4.61, "least_direct_gap_eV": 4.61, "magnetic_order": "none"}, "measured": ["Measured at an unlisted temperature: a = 8.276 Å, b = 4.956 Å and c = 9.919 Å (Brackett et al., Journal of Physical Chemistry 67, 2132, 1963; COD 1527183). The relaxed volume is 15.5% larger. In the measured cell, the relaxed fractional coordinates put every atom within 0.23 Å of its measured place."], "notes_on_the_results": {"notes": ["Relaxed BaBr₂: space group Pnma, 12 atoms in the primitive cell, 39.16 Å³ per atom, 4.20 g/cm³", "Neighbours: Ba has 7 Br at 3.30 to 3.44 Å. Br1 has 3 Ba (1 at 3.30 and 2 at 3.41 Å). Br2 has 4 Ba (1 at 3.39, 2 at 3.41 and 1 at 3.44 Å).", "Formation energy: −2.203 eV per atom, from bcc Ba (space group Im-3m) and solid Br₂ (space group Cmce).", "Magnetism: no moments survive from a start with parallel spins.", "Band gap (RPBE): 4.61 eV, direct, at Γ."]}, "run_times": {"this_calculation": ["RPBE single point (12 atoms, 24 k-points, spin-polarised): 10 s on 4 vCPUs (AMD EPYC).", "RPBE relaxation, 2 runs (12 atoms, 24 k-points, 7 steps): 21 to 24 s each on 4 vCPUs (AMD EPYC).", "RPBE relaxation (12 atoms, 90 k-points, 2 steps): 4 s on 16 vCPUs (AMD EPYC).", "RPBE single point with band energies, 2 runs (12 atoms, 24 k-points): 16 s (bands at 4 k-points) and 18 s (bands at 58 k-points) on 4 vCPUs.", "Together these used 7.0 vCPU-minutes."]}}